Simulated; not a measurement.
{"film": "amorphous Al₂O₃", "guest": "Os", "charge": "+1", "method": "Plane-wave PAW DFT in our DFT code, at Γ, in fixed periodic cells with one added atom of the guest. Many starts were proposed by a learned potential, and r²SCAN found every structure here, with a cutoff of 330 eV, coarse grids and a held total spin. Energies are single points at those structures, with a free spin and the program's search for lower electronic states, in r²SCAN, r²SCAN+rVV10 and PBEsol at 570 eV, and in HSE06 and DD-PBE0 at 510 eV. (The cutoffs are smooth, and the program's warnings quote their upper ends, 10% higher.) Another method may prefer another site, spin or path than r²SCAN's. DD-PBE0 is PBE0 with 1/ε∞ of exact exchange, here 0.36. A full shell with a wide gap was tested for a magnetic state only in r²SCAN. There is no spin–orbit coupling, and no thermal or zero-point term. A cell's highest filled and lowest empty Kohn–Sham levels are given where they lie at the guest, shifted for its images, which can put them outside the gap.", "cells": "The film is modelled by 6 periodic cells, with no surface, which were chosen from 8 for a low energy and a wide gap. First the learned potential PET-MAD-S 1.6 quenched them from the melt at a median rate of about 60 K/ps, with springs to keep hot anions from pairing. r²SCAN, in an earlier build of our DFT code, then aged each by keeping whichever of over 100 local disturbances lowered it, and r²SCAN+rVV10 relaxed it to zero stress. This record uses 4 of them.", "check_against_measurements": "This film and charge haven't been checked. In the method's main check, which it missed, singly charged ions' barriers in SiO₂ and As₂Se₃ were about a quarter too low. Six looser comparisons were from 56% too low to 31% too high, and four disputed or doubtful measurements were missed by factors of 2 to 9.", "known_errors": "Cells' barriers scatter by a median 21% of their mean. A missed chain leaves a barrier too high, and a missed site too low. Searched twice as hard from another seed, 11 barriers under 2.8 eV moved by a mean of 7% (37% at worst). Higher ones are usually too high: 11 moved by a mean of 12% (39% at worst), mostly downwards. The RPA, at r²SCAN's structures, differed from 113 full shells' barriers by a mean of 4%, and VASP's r²SCAN from 14 barriers by 1%. In cells four times as large, 9 barriers at charge +1 moved by a mean of 1.4%, and 3 other saddles weren't found again. Real films have rarer and deeper traps, and other defects, than a few small cells do.", "film_alone": {"atoms_in_a_cell": {"Al": 44, "O": 66}, "density_g_per_cm3": 3.18, "r²SCAN_permittivity_at_Γ_as_a_median_of_three_cells": {"static": 7.99, "optical": 2.79}, "gap_at_Γ_eV": {"r²SCAN": 4.46, "r²SCAN+rVV10": 4.38, "PBEsol": 3.7, "HSE06": 5.53, "DD-PBE0": 7.41}}, "definitions": "A cell's barrier is the highest top on the lowest chain of hops found that takes the guest from its lowest site to a site at least 10 Å away, and counts from the lowest site. The search, in r²SCAN, pulled the guest from the low sites in many directions, ran elastic bands between some of them, converged the saddles that mattered, and relaxed to both sides of each. The other methods were run only at the first site and r²SCAN's one or two highest tops, so they can miss their own highest. It's that atom's own barrier, with no field and no other defect. The charge is the whole cell's, and the barrier has no correction for its images. The film's strain energy is that of its atoms as they stand, with the guest taken away, over the untouched film. Its lasting change compares the last site with the first, each emptied and relaxed. Two of the film's atoms count as bonded up to 0.33 Å over their covalent radii's sum, unless both are Si, Ge, B or P and they share two or more N, O or C neighbours. A bond is listed as broken or made only if their distance also changes by over 0.5 Å, and a metal's contacts with metals, Si or Ge aren't listed.", "this_charge's_mean_energy_over_the_stablest_at_mid-gap_eV": {"r²SCAN": 0.06, "HSE06": 0.36}, "methods_spread_percent_of_r²SCAN's": 5, "methods_agree_on_the_cells'_order": false, "rates": {"about": "log₁₀ of the rate a second of such a move, from each method's mean barrier, with an assumed prefactor of 10¹³ a second, no field, and the film and the charge unchanged. An error of 0.2 eV is 1.5 powers of ten at 400 °C.", "100 °C": {"r²SCAN": -25.9, "r²SCAN+rVV10": -26.0, "PBEsol": -27.4, "HSE06": -26.6, "DD-PBE0": -27.7, "r²SCAN's_slowest_and_fastest_cells": [-32.3, -16.9]}, "400 °C": {"r²SCAN": -8.6, "r²SCAN+rVV10": -8.6, "PBEsol": -9.4, "HSE06": -8.9, "DD-PBE0": -9.5, "r²SCAN's_slowest_and_fastest_cells": [-12.1, -3.6]}}, "by_cell": {"cell 1": {"search": "11 paths that a learned potential proposed, 407 pulls and 21 bands met 167 sites and 54 converged saddles, in 13,528 force calls, of which the last 4,651 gained little or nothing.", "r²SCAN": {"lowest_site": {"film's_bonds_changed": {"broken": {"Al–O": 1}}, "guest's_Bader_charge_e": 0.39, "cell's_moment_μB": 1.0, "guest's_Hirshfeld_moment_μB": 0.79, "highest_filled_level": {"over_the_film's_valence_edge_eV": 2.04, "share_on_the_guest": 0.7}, "lowest_empty_level": {"over_the_film's_valence_edge_eV": 3.17, "share_on_the_guest": 0.71}, "film's_strain_energy_eV": 2.15}, "highest_top": {"distance_from_the_lowest_site_Å": 6.9, "film's_bonds_changed_since_then": {"broken": {"Al–O": 5}, "made": {"Al–O": 4}}, "neighbours_Å": "O 1.99, O 2.06, O 2.12, O 2.14, Al 2.33, Al 2.50, Al 3.04", "guest's_Bader_charge_e": 0.15, "cell's_moment_μB": 1.0, "guest's_Hirshfeld_moment_μB": 0.58, "highest_filled_level": {"over_the_film's_valence_edge_eV": 1.86, "share_on_the_guest": 0.65}, "lowest_empty_level": {"over_the_film's_valence_edge_eV": 2.74, "share_on_the_guest": 0.5}, "film's_strain_energy_eV": 5.84}, "hops": [{"top_eV": 2.8, "neighbours_at_the_top_Å": "O 2.06, O 2.07, O 2.23, O 2.44, O 2.44, Al 2.50, Al 2.60, O 2.67", "next_site_eV": 1.91, "neighbours_there_Å": "O 2.10, O 2.11, O 2.12, O 2.14, Al 2.49, Al 2.56, O 2.58, O 2.65, Al 2.67", "guest_moves_Å": 2.8, "film's_largest_move_Å": 0.6, "lesser_sites_passed": 1}, {"top_eV": 3.09, "neighbours_at_the_top_Å": "O 2.02, O 2.05, O 2.15, Al 2.30, O 2.39, Al 2.43, O 2.57", "next_site_eV": 0.64, "neighbours_there_Å": "O 1.99, O 2.11, O 2.17, O 2.29, Al 2.39, Al 2.54, Al 3.19", "guest_moves_Å": 3.3, "film's_largest_move_Å": 0.7, "lesser_sites_passed": 2}, {"top_eV": 3.13, "neighbours_at_the_top_Å": "O 1.99, O 2.06, O 2.12, O 2.14, Al 2.33, Al 2.50, Al 3.04", "next_site_eV": 2.29, "guest_moves_Å": 1.8, "film's_largest_move_Å": 1.1, "lesser_sites_passed": 1}, {"top_eV": 2.61, "next_site_eV": 2.26, "neighbours_there_Å": "O 2.05, O 2.07, O 2.08, O 2.08, Al 2.23, Al 2.50", "guest_moves_Å": 0.5, "film's_largest_move_Å": 1.2}, {"top_eV": 3.1, "next_site_eV": 2.13, "neighbours_there_Å": "O 1.91, O 2.01, O 2.03, Al 2.30", "guest_moves_Å": 1.5, "film's_largest_move_Å": 1.1, "lesser_sites_passed": 3}, {"top_eV": 2.25, "next_site_eV": 0.48, "guest_moves_Å": 2.3, "film's_largest_move_Å": 1.1}], "film's_bonds_changed_at_the_end": {"made": {"Al–O": 1}}, "lasting_change_in_the_film_eV": 0.0}}, "cell 2": {"search": "13 paths that a learned potential proposed, 309 pulls and 21 bands met 271 sites and 60 converged saddles, in 18,509 force calls, of which the last 1,035 gained little or nothing.", "r²SCAN": {"lowest_site": {"film's_bonds_changed": {"broken": {"Al–O": 6}, "made": {"Al–O": 4}}, "neighbours_Å": "O 2.10, O 2.12, O 2.17, O 2.20, O 2.34, Al 2.54", "guest's_Bader_charge_e": 0.39, "cell's_moment_μB": 1.0, "guest's_Hirshfeld_moment_μB": 0.71, "highest_filled_level": {"over_the_film's_valence_edge_eV": 2.28, "share_on_the_guest": 0.73}, "lowest_empty_level": {"over_the_film's_valence_edge_eV": 3.6, "share_on_the_guest": 0.49}, "film's_strain_energy_eV": 1.55}, "highest_top": {"distance_from_the_lowest_site_Å": 9.1, "film's_bonds_changed_since_then": {"broken": {"Al–O": 13}, "made": {"Al–O": 12}}, "guest's_Bader_charge_e": 0.28, "cell's_moment_μB": 1.0, "guest's_Hirshfeld_moment_μB": 0.78, "highest_filled_level": {"over_the_film's_valence_edge_eV": 1.44, "share_on_the_guest": 0.63}, "lowest_empty_level": {"over_the_film's_valence_edge_eV": 3.15, "share_on_the_guest": 0.49}, "film's_strain_energy_eV": 3.45}, "hops": [{"top_eV": 2.1, "top_is": "the highest point of a pull or a band, as no saddle converged", "next_site_eV": 0.39, "neighbours_there_Å": "O 2.01, O 2.03, O 2.05, O 2.08", "guest_moves_Å": 1.4, "film's_largest_move_Å": 0.9}, {"top_eV": 2.75, "neighbours_at_the_top_Å": "O 1.86, O 1.87, Al 2.40, Al 2.94, Al 3.08", "next_site_eV": 1.1, "guest_moves_Å": 2.6, "film's_largest_move_Å": 1.2, "lesser_sites_passed": 2}, {"top_eV": 3.17, "top_is": "the highest point of a pull or a band, as no saddle converged", "next_site_eV": 0.14, "neighbours_there_Å": "O 2.02, O 2.04, O 2.06, O 2.10", "guest_moves_Å": 0.2, "film's_largest_move_Å": 1.1}, {"top_eV": 2.67, "neighbours_at_the_top_Å": "O 2.04, O 2.05, O 2.09, Al 2.37, Al 2.40, Al 2.51, O 2.67", "next_site_eV": 0.84, "neighbours_there_Å": "O 1.92, O 2.12, O 2.14, O 2.15, Al 2.44", "guest_moves_Å": 1.8, "film's_largest_move_Å": 1.3}, {"top_eV": 3.27, "next_site_eV": 0.85, "neighbours_there_Å": "O 2.06, O 2.07, O 2.09, O 2.10, Al 2.43", "guest_moves_Å": 6.1, "film's_largest_move_Å": 0.8, "lesser_sites_passed": 6}, {"top_eV": 3.35, "next_site_eV": 1.68, "guest_moves_Å": 3.3, "film's_largest_move_Å": 1.7, "lesser_sites_passed": 4}], "film's_bonds_changed_at_the_end": {"broken": {"Al–O": 17}, "made": {"Al–O": 15}}, "lasting_change_in_the_film_eV": 0.44}}, "cell 4": {"search": "10 paths that a learned potential proposed, 364 pulls and 24 bands met 228 sites and 58 converged saddles, in 15,943 force calls, of which the last 5,036 gained little or nothing.", "r²SCAN": {"lowest_site": {"film's_bonds_changed": {"broken": {"Al–O": 2}}, "guest's_Bader_charge_e": 0.38, "cell's_moment_μB": 1.0, "guest's_Hirshfeld_moment_μB": 0.8, "highest_filled_level": {"over_the_film's_valence_edge_eV": 2.12, "share_on_the_guest": 0.71}, "lowest_empty_level": {"over_the_film's_valence_edge_eV": 3.21, "share_on_the_guest": 0.69}, "film's_strain_energy_eV": 3.05}, "highest_top": {"distance_from_the_lowest_site_Å": 7.0, "film's_bonds_changed_since_then": {"broken": {"Al–O": 4}, "made": {"Al–O": 2}}, "guest's_Bader_charge_e": 0.24, "cell's_moment_μB": 3.0, "guest's_Hirshfeld_moment_μB": 2.13, "highest_filled_level": {"over_the_film's_valence_edge_eV": 0.56, "share_on_the_guest": 0.58}, "lowest_empty_level": {"over_the_film's_valence_edge_eV": 1.95, "share_on_the_guest": 0.61}, "film's_strain_energy_eV": 5.19}, "hops": [{"top_eV": 1.43, "neighbours_at_the_top_Å": "O 2.00, O 2.05, O 2.15, Al 2.50, O 2.61", "next_site_eV": 0.89, "guest_moves_Å": 1.9, "film's_largest_move_Å": 0.8, "lesser_sites_passed": 3}, {"top_eV": 2.79, "top_is": "the highest point of a pull or a band, as no saddle converged", "neighbours_at_the_top_Å": "O 1.98, O 2.15, O 2.29, O 2.38, Al 2.38, O 2.55", "next_site_eV": 1.47, "neighbours_there_Å": "O 2.06, O 2.06, O 2.07, O 2.18, Al 2.56", "guest_moves_Å": 1.9, "film's_largest_move_Å": 0.6, "lesser_sites_passed": 2}, {"top_eV": 2.3, "neighbours_at_the_top_Å": "O 1.99, O 2.25, O 2.34, O 2.40, O 2.41, Al 2.44, Al 2.52", "next_site_eV": 1.43, "neighbours_there_Å": "O 2.00, O 2.10, O 2.26, O 2.29, Al 2.45, Al 2.50, Al 3.17", "guest_moves_Å": 1.7, "film's_largest_move_Å": 0.4, "lesser_sites_passed": 2}, {"top_eV": 2.82, "next_site_eV": 1.16, "guest_moves_Å": 3.5, "film's_largest_move_Å": 1.3, "lesser_sites_passed": 3}, {"top_eV": 1.92, "neighbours_at_the_top_Å": "O 1.99, O 2.15, O 2.17, O 2.32, Al 2.79", "next_site_eV": 0.59, "guest_moves_Å": 2.3, "film's_largest_move_Å": 1.1, "lesser_sites_passed": 2}, {"top_eV": 2.72, "next_site_eV": 2.56, "neighbours_there_Å": "O 2.04, O 2.12, O 2.17, O 2.26, Al 2.30, O 2.36, Al 2.77", "guest_moves_Å": 1.4, "film's_largest_move_Å": 1.0, "lesser_sites_passed": 1}], "film's_bonds_changed_at_the_end": {"broken": {"Al–O": 2}, "made": {"Al–O": 3}}, "lasting_change_in_the_film_eV": 0.67}}}, "doubts": ["Some of these results are doubtful; see the notes after them."], "notes_on_the_results": {"doubts": ["The search in cell 2 was still finding lower chains or sites near its end.", "At the highest top in cell 3, the state in r²SCAN, r²SCAN+rVV10, PBEsol, HSE06 and DD-PBE0 has a moment of about 3 μB, but the structure was found with 1.", "The highest top in cell 3 is the highest point of a pull or a band, as no saddle converged, so it's rough, and more often too high than too low.", "In cell 3 the guest leaves the film damaged, so a lower way probably exists, which may be a collective one.", "At the highest top in cell 4, the state in r²SCAN, r²SCAN+rVV10, PBEsol, HSE06 and DD-PBE0 has a moment of about 3 μB, but the structure was found with 1.", "In cell 4 the guest leaves the film damaged, so a lower way probably exists, which may be a collective one."]}, "run_times": ["further relaxations at one charge, in r²SCAN at the searches' cutoff, in our DFT code, 4 runs (111 atoms): 112 to 134 s each on one H100.", "a stretch of the search for hops, in r²SCAN at the searches' cutoff, in our DFT code, 14 runs (111 atoms): 684 to 4,282 s each on one H100.", "searches for saddles and their ends with a learned potential, and not DFT, 10 runs (111 atoms): 251 to 647 s each on one shared H100.", "saddles from proposed paths, in r²SCAN at the searches' cutoff, in our DFT code, 5 runs (111 atoms): 158 to 582 s each on one H100.", "single points in r²SCAN, with the search for lower states, in our DFT code, 16 runs (110 to 111 atoms): 38 to 935 s each on 8 vCPUs (AMD EPYC 9755).", "single points in r²SCAN, then r²SCAN+rVV10, then PBEsol, with the search for lower states, in our DFT code, 12 runs (111 atoms): 157 to 385 s each on 8 vCPUs (AMD EPYC 9755).", "single points in HSE06, then DD-PBE0, with the search for lower states, in our DFT code, 12 runs (111 atoms): 28 to 61 s each on one H100.", "relaxations of the film with the guest taken out, in r²SCAN at the searches' cutoff, in our DFT code, 5 runs (110 atoms): 122 to 356 s each on 4 vCPUs (AMD EPYC 9755).", "bands that could complete a lower chain, in r²SCAN at the searches' cutoff, in our DFT code, 6 runs (111 atoms): 65 to 167 s each on one H100."]}